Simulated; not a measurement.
{"defect": "interstitial H", "place": "3.2 Å inside the electrode from interface 1", "stack": "monoclinic HfO₂(010) between Mo(110) electrodes", "series": ["Interstitial H, in a stack of monoclinic HfO₂(010) between Mo(110) electrodes, by its depth", "Interstitial H inside the electrode, for monoclinic HfO₂ between electrodes, by the electrode"], "model": "The clean cell has 243 atoms and an area of 107 Å², with sides of 10.6 and 10.2 Å. It repeats the electrode and the oxide with no vacuum, so it's a shorted capacitor with two interfaces, whose outer planes of metal are 21.0 Å apart. The electrode is 5 atomic planes of bcc Mo(110). It's strained by +2.5% and −1.0% in the plane, to fit the oxide, which has r²SCAN's lattice. The oxide has its exact formula, with no further oxygen for the electrode. From interface 1 to 2, its planes of 8 cations have 8, 16, 16, 16, 16, 16, 16 and 8 O atoms before, between and after them. The learned potential PET-MAD annealed its faces from 2200 K, with springs that kept the electrode whole and the layers from mixing. r²SCAN took the lowest of 3 such stacks, tried 14 local disturbances on it (none of the last round lowered it by over 0.06 eV), and relaxed its atoms and period. It is one model, and a real interface has many structures.", "method": "Plane-wave PAW DFT, with waves that fade out about a cutoff of 510 eV and end at 561, a shifted 2×2×1 k-mesh and 0.2 eV of Gaussian smearing, extrapolated to none. The meta-GGA r²SCAN relaxed all the atoms. The screened hybrid HSE06, the meta-GGA LAK and the GGA PBEsol are single points on its structures. Each functional's last run had a search for lower electronic states, and a free spin unless a note says otherwise. A hybrid gives the oxide the widest gap of these, and is the least suited to the metal. The learned potential PET-MAD tried it in 14 voids of this region, and relaxed 21 more starts around the best. r²SCAN relaxed 5 of the resulting forms. Before r²SCAN's lowest form was chosen, another learned potential relaxed 64 distortions of the best so far, and r²SCAN relaxed 3 of the new forms that it gave. The lattice is the clean stack's. Every formation energy includes r²SCAN's step to a 4×4×1 mesh, which is −0.02 eV. The oxide's band edges are its bulk's in the same functional, lined up by the potential at its inner atoms. The cell is neutral, so any charge on the defect comes from the electrodes, whose Fermi level sets it. Every value is for this cell's 9.4 × 10¹³ defects per cm², with no correction to a lone defect. Inside the oxide that density favours smaller charges, lowers a positive defect's levels and raises a negative one's. No value has vibrations or temperature.", "known_errors": "Against 10 measured barriers for electrons, in stacks with stoichiometric interfaces, HSE06 was 1.34 eV off on average (42% of their size), mostly too low. That failed our check, as it did no better between like cases than predicting no change. Against 8 measured barriers for electrons, in stacks with oxidised interfaces, HSE06 was 0.80 eV off on average (25% of their size), mostly too low. That failed our check, as it did no better between like cases than predicting no change. A defect's shift of the barrier had the measured sign in 9 of 9 cases in HSE06, as a median over sites, though 7 of those medians were under 0.1 eV. No formation energy or size of a shift was checked. Where this model's barriers differ from a real gate's, a defect inside the oxide can take another charge there, and its energy differs by about its charge times that. In r²SCAN, doubling the cell's area (at one k-point) lowered the formation energies of charged defects inside the oxide by 0.07 to 0.21 eV in HfO₂ (four cases, averaging 3.5% of their mean size) and by 0.4 to 0.5 eV in SiO₂ (three, 23%). It moved two in amorphous Al₂O₃ by −0.1 and +0.7 eV, the second of which had rebuilt the small cell's glass, and two at an interface by up to 0.06 eV. A harder search, from other random starts, agreed within 0.02 eV in 22 of 23 sampled cases, and lowered one O vacancy in a glass by 1.4 eV (23%). Both used only PET-MAD. Further starts from another learned potential lowered 5 of 50 cases by over 0.1 eV, by a median of 0.4 eV (19%) and up to 4.8, and the method says whether this case had those. No search annealed, so a lower form can still be missed, above all in a glass.", "conventions": "A formation energy exchanges atoms with H₂ molecules. Edges and peaks count from the Fermi level, and the near atoms' places from the defect, with z rising through the oxide from interface 1 to 2. The barrier runs from the Fermi level to the oxide's conduction edge. The bands' shift fades towards a far electrode because the two are shorted. The barrier's shift follows that of the bands back to the nearer interface, and a positive one raises the electrode's effective work function.", "formation_energy_eV": {"HSE06": 0.34, "LAK": 0.5, "r²SCAN": 0.42, "PBEsol": 0.22}, "electron_barrier_of_the_clean_interface_eV": {"HSE06": 1.49, "LAK": 1.26, "r²SCAN": 1.12, "PBEsol": 0.87}, "shift_of_that_barrier_eV": {"HSE06": -0.03, "LAK": -0.03, "r²SCAN": -0.03, "PBEsol": -0.03}, "agreement_of_the_functionals": {"formation_energy": "the same sign in all, with a spread of 0.28 eV, or 76% of its mean size", "shift_of_the_barrier": "the same sign in all, with a spread of 0.00 eV"}, "relaxed_structure": {"r²SCAN": {"bonds_angstrom": {"H244": {"Mo57": 1.85, "Mo45": 1.85, "Mo59": 1.86, "Mo44": 1.86}}, "largest_move_of_a_host_atom_angstrom": {"within 5 Å": 0.11, "beyond": 0.04}, "near_atoms_angstrom": {"H244": [0.0, 0.0, 0.0], "Mo57": [1.49, 0.35, 1.04], "Mo45": [0.2, 1.39, -1.22], "Mo59": [-1.4, -0.37, 1.16], "Mo44": [-0.06, -1.41, -1.22], "Mo60": [-1.05, 2.34, 1.05], "Mo56": [1.16, -2.38, 1.03], "Mo33": [-2.52, 0.66, -1.23], "Mo40": [2.65, -0.71, -1.23], "Mo74": [0.06, -1.38, 3.16], "Mo75": [0.18, 1.33, 3.22], "Mo47": [-1.55, -3.04, 1.03], "Mo58": [1.69, 3.04, 1.0], "Mo32": [-2.79, -2.02, -1.2], "Mo29": [-1.29, -0.3, -3.41], "Mo27": [1.4, 0.28, -3.42], "Mo41": [2.91, 2.0, -1.24]}}}, "other_minima_without_the_electronic_search": {"r²SCAN": [{"eV_higher": 0.04, "bonded_to": "four Mo"}, {"eV_higher": 0.07, "bonded_to": "four Mo"}]}, "electrons": {"HSE06": {"oxide_edges_nearest_the_defect_in_the_clean_stack_eV": {"valence": -4.2, "conduction": 1.49}, "bader_charges": {"H244": -0.54, "Mo57": 0.15, "Mo45": 0.08, "Mo59": 0.14, "Mo44": 0.1}, "their_changes_from_the_clean_stack": {"Mo57": 0.1, "Mo45": 0.09, "Mo59": 0.08, "Mo44": 0.09}, "spin_on_the_near_atoms_muB": 0.0, "shift_of_the_oxide's_bands_eV_by_distance_from_that_interface": {"4 Å": -0.01, "7 Å": -0.02, "10 Å": -0.02, "14 Å": -0.02, "17 Å": -0.01}}, "LAK": {"oxide_edges_nearest_the_defect_in_the_clean_stack_eV": {"valence": -3.54, "conduction": 1.26}, "bader_charges": {"H244": -0.63, "Mo57": 0.18, "Mo45": 0.09, "Mo59": 0.16, "Mo44": 0.12}, "their_changes_from_the_clean_stack": {"Mo57": 0.11, "Mo45": 0.09, "Mo59": 0.09, "Mo44": 0.1}, "spin_on_the_near_atoms_muB": 0.0, "shift_of_the_oxide's_bands_eV_by_distance_from_that_interface": {"4 Å": -0.01, "7 Å": -0.02, "10 Å": -0.02, "14 Å": -0.02, "17 Å": -0.01}}, "r²SCAN": {"oxide_edges_nearest_the_defect_in_the_clean_stack_eV": {"valence": -3.47, "conduction": 1.12}, "bader_charges": {"H244": -0.55, "Mo57": 0.16, "Mo45": 0.09, "Mo59": 0.14, "Mo44": 0.11}, "their_changes_from_the_clean_stack": {"Mo57": 0.1, "Mo45": 0.09, "Mo59": 0.08, "Mo44": 0.1}, "spin_on_the_near_atoms_muB": 0.0, "shift_of_the_oxide's_bands_eV_by_distance_from_that_interface": {"4 Å": -0.01, "7 Å": -0.02, "10 Å": -0.02, "14 Å": -0.02, "17 Å": -0.01}}, "PBEsol": {"oxide_edges_nearest_the_defect_in_the_clean_stack_eV": {"valence": -3.1, "conduction": 0.87}, "bader_charges": {"H244": -0.49, "Mo57": 0.14, "Mo45": 0.08, "Mo59": 0.12, "Mo44": 0.1}, "their_changes_from_the_clean_stack": {"Mo57": 0.09, "Mo45": 0.09, "Mo59": 0.08, "Mo44": 0.09}, "spin_on_the_near_atoms_muB": 0.0, "shift_of_the_oxide's_bands_eV_by_distance_from_that_interface": {"4 Å": -0.01, "7 Å": -0.02, "10 Å": -0.02, "14 Å": -0.01, "17 Å": -0.01}}}, "run_times": ["survey of an interstitial's places with the learned potential PET-MAD (244 atoms): 44 s on 16 vCPUs (Intel Xeon).", "search of the defect's forms with the learned potential PET-MAD (244 atoms): 122 s on 16 vCPUs (AMD EPYC).", "relaxation with r²SCAN, 9 runs (243 to 244 atoms): 127 to 517 s each on 16 vCPUs (AMD EPYC, Intel Xeon).", "single point with r²SCAN, 4 runs (243 to 244 atoms): 264 to 1,160 s each on 32 vCPUs (AMD EPYC, Intel Xeon).", "relaxations with a learned potential, and not DFT (244 atoms): 8 s on one shared H100.", "single point with HSE06, 2 runs (243 to 244 atoms): 222 to 268 s each on one H200.", "single point with LAK, 2 runs (243 to 244 atoms): 887 to 2,051 s each on 32 vCPUs (AMD EPYC, Intel Xeon).", "single point with PBEsol, 2 runs (243 to 244 atoms): 430 to 745 s each on 32 vCPUs (AMD EPYC)."]}